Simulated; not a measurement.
{"series": "A free film of tetragonal (P4₂/nmc) Hf0.5Zr0.5O2 with (100) faces, 8 layers of cations thick, at its crystal's own lattice, with n × (H2O taken up) on each face of the cell", "what_changes": "the number n", "about": "These values are gathered from the members' own records, and the series may have further members that aren't given here. A pair of members is compared in the methods that have both. The methods disagree on it if two put it in opposite orders, each by more than any stated margin, and it's otherwise too close to tell if one is within that margin. Signs are counted likewise. A percentage is null where the mean size is within the margin. Agreement between methods doesn't show that they're right.", "quantities": [{"quantity": "the mean surface energy of its two faces, against free H2O at 0 K, in J/m²", "methods_and_checks": ["Single points, in VASP unless another code is named, on r²SCAN+rVV10 structures that the learned potential PET-MAD searched, at 0 K with static nuclei. One-shot HSE06 is HSE06's energy and levels on r²SCAN+rVV10's orbitals, without self-consistency. r²SCAN+rVV10's adsorption energies of water, with no vibrations, against 10 heats measured on oxides' powders: 39% off on average (our mark is 25%), and 10 are too large in size; the changes between them are 59% off (mark 50%), and 26 of 33 go the right way. This missed our marks. r²SCAN+rVV10's adsorption energies of water and ammonia, with no vibrations, against 6 from thermal desorption off single faces of TiO2 and MgO: 24% off on average (our mark is 25%), and 5 are too large in size; the changes between them are 40% off (mark 50%), and 6 of 6 go the right way. This met our marks. r²SCAN+rVV10's surface energies with water, against 7 measured on powders: 62% off on average (our mark is 25%), and 0 are too large in size; the changes between them are 92% off (mark 50%), and 13 of 17 go the right way. This missed our marks. A search with twice the effort, from another seed, found a lower form, by over 0.02 J/m², in 3 of 34 films with an ending or moved ions that keep their phase. The largest gain was 0.09 J/m², or 8% of their mean surface energy. The records give the forms so found, but a film with no such start may have missed as much."], "members": [{"member": "n = 1", "note": "A film that we count as having left this phase is 0.05 J/m² lower in r²SCAN+rVV10. The bare film that its change counts from is only metastable, 0.30 J/m² over one that has left the phase, in r²SCAN+rVV10.", "r²SCAN+rVV10": 0.903, "r²SCAN": 0.708, "PBEsol": 0.648, "LDA": 0.72, "one-shot HSE06": 0.638}, {"member": "n = 2", "note": "The bare film that its change counts from is only metastable, 0.30 J/m² over one that has left the phase, in r²SCAN+rVV10.", "r²SCAN+rVV10": 0.27, "r²SCAN": 0.131, "PBEsol": 0.086, "LDA": 0.018, "one-shot HSE06": 0.13}, {"member": "n = 3", "note": "A film that we count as having left this phase is 0.05 J/m² lower in r²SCAN+rVV10. The bare film that its change counts from is only metastable, 0.30 J/m² over one that has left the phase, in r²SCAN+rVV10. Some of its molecules are on no cation, and its levels depend on how those are turned, so they aren't compared.", "r²SCAN+rVV10": -0.162, "r²SCAN": -0.243, "PBEsol": -0.304, "LDA": -0.516, "one-shot HSE06": -0.182}, {"member": "n = 4", "note": "A film that we count as having left this phase is 0.04 J/m² lower in r²SCAN+rVV10. The bare film that its change counts from is only metastable, 0.30 J/m² over one that has left the phase, in r²SCAN+rVV10. Some of its molecules are on no cation, and its levels depend on how those are turned, so they aren't compared.", "r²SCAN+rVV10": -0.506, "r²SCAN": -0.524, "PBEsol": -0.579, "LDA": -0.934, "one-shot HSE06": -0.384}, {"member": "n = 5", "note": "A film that we count as having left this phase is 0.02 J/m² lower in r²SCAN+rVV10. The bare film that its change counts from is only metastable, 0.30 J/m² over one that has left the phase, in r²SCAN+rVV10. Some of its molecules are on no cation, and its levels depend on how those are turned, so they aren't compared.", "r²SCAN+rVV10": -0.822, "r²SCAN": -0.782, "PBEsol": -0.914, "LDA": -1.493, "one-shot HSE06": -0.584}], "agreement": {"margin": 0.02, "all methods": {"on_each_member's_sign": {"agree": 4, "disagree": 0, "too_close_to_tell": 1}, "on_each_pair's_order": {"agree": 10, "disagree": 0}}, "r²SCAN against r²SCAN+rVV10": {"on_each_member's_sign": {"agree": 5, "disagree": 0}, "on_each_pair's_order": {"agree": 10, "disagree": 0}, "mean_difference": -0.0786, "mean_absolute_difference_as_percent_of_the_mean_size": 17.8, "mean_absolute_difference_in_changes_between_members_as_percent_of_their_mean_size": 14.0}, "PBEsol against r²SCAN+rVV10": {"on_each_member's_sign": {"agree": 5, "disagree": 0}, "on_each_pair's_order": {"agree": 10, "disagree": 0}, "mean_difference": -0.149, "mean_absolute_difference_as_percent_of_the_mean_size": 28.0, "mean_absolute_difference_in_changes_between_members_as_percent_of_their_mean_size": 10.8}, "LDA against r²SCAN+rVV10": {"on_each_member's_sign": {"agree": 4, "disagree": 0, "too_close_to_tell": 1}, "on_each_pair's_order": {"agree": 10, "disagree": 0}, "mean_difference": -0.378, "mean_absolute_difference_as_percent_of_the_mean_size": 70.9, "mean_absolute_difference_in_changes_between_members_as_percent_of_their_mean_size": 27.3}, "one-shot HSE06 against r²SCAN+rVV10": {"on_each_member's_sign": {"agree": 5, "disagree": 0}, "on_each_pair's_order": {"agree": 10, "disagree": 0}, "mean_difference": -0.013, "mean_absolute_difference_as_percent_of_the_mean_size": 29.5, "mean_absolute_difference_in_changes_between_members_as_percent_of_their_mean_size": 30.0}}}, {"quantity": "the film's energy over the compound's usual crystal, against free H2O at 0 K, in meV per cation", "methods_and_checks": ["Single points, in VASP unless another code is named, on r²SCAN+rVV10 structures that the learned potential PET-MAD searched, at 0 K with static nuclei. One-shot HSE06 is HSE06's energy and levels on r²SCAN+rVV10's orbitals, without self-consistency. r²SCAN+rVV10's adsorption energies of water, with no vibrations, against 10 heats measured on oxides' powders: 39% off on average (our mark is 25%), and 10 are too large in size; the changes between them are 59% off (mark 50%), and 26 of 33 go the right way. This missed our marks. r²SCAN+rVV10's adsorption energies of water and ammonia, with no vibrations, against 6 from thermal desorption off single faces of TiO2 and MgO: 24% off on average (our mark is 25%), and 5 are too large in size; the changes between them are 40% off (mark 50%), and 6 of 6 go the right way. This met our marks. r²SCAN+rVV10's surface energies with water, against 7 measured on powders: 62% off on average (our mark is 25%), and 0 are too large in size; the changes between them are 92% off (mark 50%), and 13 of 17 go the right way. This missed our marks. A search with twice the effort, from another seed, found a lower form, by over 0.02 J/m², in 3 of 34 films with an ending or moved ions that keep their phase. The largest gain was 0.09 J/m², or 8% of their mean surface energy. The records give the forms so found, but a film with no such start may have missed as much."], "members": [{"member": "n = 1", "note": "A film that we count as having left this phase is 0.05 J/m² lower in r²SCAN+rVV10. The bare film that its change counts from is only metastable, 0.30 J/m² over one that has left the phase, in r²SCAN+rVV10.", "r²SCAN+rVV10": 355.8, "r²SCAN": 318.6, "PBEsol": 294.2, "LDA": 292.8, "one-shot HSE06": 310.0}, {"member": "n = 2", "note": "The bare film that its change counts from is only metastable, 0.30 J/m² over one that has left the phase, in r²SCAN+rVV10.", "r²SCAN+rVV10": 172.6, "r²SCAN": 151.7, "PBEsol": 131.4, "LDA": 89.7, "one-shot HSE06": 163.1}, {"member": "n = 3", "note": "A film that we count as having left this phase is 0.05 J/m² lower in r²SCAN+rVV10. The bare film that its change counts from is only metastable, 0.30 J/m² over one that has left the phase, in r²SCAN+rVV10. Some of its molecules are on no cation, and its levels depend on how those are turned, so they aren't compared.", "r²SCAN+rVV10": 47.8, "r²SCAN": 43.3, "PBEsol": 18.7, "LDA": -64.7, "one-shot HSE06": 72.8}, {"member": "n = 4", "note": "A film that we count as having left this phase is 0.04 J/m² lower in r²SCAN+rVV10. The bare film that its change counts from is only metastable, 0.30 J/m² over one that has left the phase, in r²SCAN+rVV10. Some of its molecules are on no cation, and its levels depend on how those are turned, so they aren't compared.", "r²SCAN+rVV10": -51.9, "r²SCAN": -37.8, "PBEsol": -61.0, "LDA": -185.9, "one-shot HSE06": 14.4}, {"member": "n = 5", "note": "A film that we count as having left this phase is 0.02 J/m² lower in r²SCAN+rVV10. The bare film that its change counts from is only metastable, 0.30 J/m² over one that has left the phase, in r²SCAN+rVV10. Some of its molecules are on no cation, and its levels depend on how those are turned, so they aren't compared.", "r²SCAN+rVV10": -143.4, "r²SCAN": -112.6, "PBEsol": -157.7, "LDA": -347.4, "one-shot HSE06": -43.6}], "agreement": {"margin": 3.0, "all methods": {"on_each_member's_sign": {"agree": 3, "disagree": 2}, "on_each_pair's_order": {"agree": 10, "disagree": 0}}, "r²SCAN against r²SCAN+rVV10": {"on_each_member's_sign": {"agree": 5, "disagree": 0}, "on_each_pair's_order": {"agree": 10, "disagree": 0}, "mean_difference": -3.54, "mean_absolute_difference_as_percent_of_the_mean_size": 13.9, "mean_absolute_difference_in_changes_between_members_as_percent_of_their_mean_size": 14.0}, "PBEsol against r²SCAN+rVV10": {"on_each_member's_sign": {"agree": 5, "disagree": 0}, "on_each_pair's_order": {"agree": 10, "disagree": 0}, "mean_difference": -31.1, "mean_absolute_difference_as_percent_of_the_mean_size": 20.1, "mean_absolute_difference_in_changes_between_members_as_percent_of_their_mean_size": 10.8}, "LDA against r²SCAN+rVV10": {"on_each_member's_sign": {"agree": 4, "disagree": 1}, "on_each_pair's_order": {"agree": 10, "disagree": 0}, "mean_difference": -119.0, "mean_absolute_difference_as_percent_of_the_mean_size": 77.3, "mean_absolute_difference_in_changes_between_members_as_percent_of_their_mean_size": 27.2}, "one-shot HSE06 against r²SCAN+rVV10": {"on_each_member's_sign": {"agree": 4, "disagree": 1}, "on_each_pair's_order": {"agree": 10, "disagree": 0}, "mean_difference": 27.2, "mean_absolute_difference_as_percent_of_the_mean_size": 31.9, "mean_absolute_difference_in_changes_between_members_as_percent_of_their_mean_size": 30.0}}}, {"quantity": "the film's gap, in eV", "methods_and_checks": ["Single points, in VASP unless another code is named, on r²SCAN+rVV10 structures that the learned potential PET-MAD searched, at 0 K with static nuclei. One-shot HSE06 is HSE06's energy and levels on r²SCAN+rVV10's orbitals, without self-consistency. The crystals' ionisation energies in HSE06, one-shot or self-consistent, against 9 from photoemission on oxides and GaN: 7% off on average (our mark is 10%), and 3 are too large in size; the changes between them are 71% off (mark 50%), and 24 of 27 go the right way. This missed our marks. A search with twice the effort, from another seed, found a lower form, by over 0.02 J/m², in 3 of 34 films with an ending or moved ions that keep their phase. The largest gain was 0.09 J/m², or 8% of their mean surface energy. The records give the forms so found, but a film with no such start may have missed as much. With hydrogen on the faces, the levels depend on which of several nearly tied arrangements is lowest. In 33 of our first 94 watered films with several forms, those within 0.1 eV of each other differed by over 0.5 eV in the vacuum's step, and by up to 1.9 eV, or 30% of an ionisation energy. One-shot gaps are wider than self-consistent ones by 10% in TiO2, 32% in CeO2, and within 5% of them in our other compounds that had both."], "members": [{"member": "n = 1", "note": "A film that we count as having left this phase is 0.05 J/m² lower in r²SCAN+rVV10. The bare film that its change counts from is only metastable, 0.30 J/m² over one that has left the phase, in r²SCAN+rVV10.", "r²SCAN+rVV10": 4.55, "one-shot HSE06": 5.82}, {"member": "n = 2", "note": "The bare film that its change counts from is only metastable, 0.30 J/m² over one that has left the phase, in r²SCAN+rVV10.", "r²SCAN+rVV10": 4.65, "one-shot HSE06": 5.5}, {"member": "n = 3", "note": "A film that we count as having left this phase is 0.05 J/m² lower in r²SCAN+rVV10. The bare film that its change counts from is only metastable, 0.30 J/m² over one that has left the phase, in r²SCAN+rVV10. Some of its molecules are on no cation, and its levels depend on how those are turned, so they aren't compared."}, {"member": "n = 4", "note": "A film that we count as having left this phase is 0.04 J/m² lower in r²SCAN+rVV10. The bare film that its change counts from is only metastable, 0.30 J/m² over one that has left the phase, in r²SCAN+rVV10. Some of its molecules are on no cation, and its levels depend on how those are turned, so they aren't compared."}, {"member": "n = 5", "note": "A film that we count as having left this phase is 0.02 J/m² lower in r²SCAN+rVV10. The bare film that its change counts from is only metastable, 0.30 J/m² over one that has left the phase, in r²SCAN+rVV10. Some of its molecules are on no cation, and its levels depend on how those are turned, so they aren't compared."}], "agreement": {"margin": 0.05, "one-shot HSE06 against r²SCAN+rVV10": {"on_each_member's_sign": {"agree": 2, "disagree": 0}, "on_each_pair's_order": {"agree": 0, "disagree": 1}, "mean_difference": 1.06, "mean_absolute_difference_as_percent_of_the_mean_size": 23.0, "mean_absolute_difference_in_changes_between_members_as_percent_of_their_mean_size": 420.0}}}, {"quantity": "the crystal's ionisation energy through the film's faces, as their mean, in eV", "methods_and_checks": ["Single points, in VASP unless another code is named, on r²SCAN+rVV10 structures that the learned potential PET-MAD searched, at 0 K with static nuclei. One-shot HSE06 is HSE06's energy and levels on r²SCAN+rVV10's orbitals, without self-consistency. The crystals' ionisation energies in HSE06, one-shot or self-consistent, against 9 from photoemission on oxides and GaN: 7% off on average (our mark is 10%), and 3 are too large in size; the changes between them are 71% off (mark 50%), and 24 of 27 go the right way. This missed our marks. A search with twice the effort, from another seed, found a lower form, by over 0.02 J/m², in 3 of 34 films with an ending or moved ions that keep their phase. The largest gain was 0.09 J/m², or 8% of their mean surface energy. The records give the forms so found, but a film with no such start may have missed as much. With hydrogen on the faces, the levels depend on which of several nearly tied arrangements is lowest. In 33 of our first 94 watered films with several forms, those within 0.1 eV of each other differed by over 0.5 eV in the vacuum's step, and by up to 1.9 eV, or 30% of an ionisation energy. One-shot gaps are wider than self-consistent ones by 10% in TiO2, 32% in CeO2, and within 5% of them in our other compounds that had both."], "members": [{"member": "n = 1", "note": "A film that we count as having left this phase is 0.05 J/m² lower in r²SCAN+rVV10. The bare film that its change counts from is only metastable, 0.30 J/m² over one that has left the phase, in r²SCAN+rVV10.", "r²SCAN+rVV10": 6.79, "one-shot HSE06": 7.49}, {"member": "n = 2", "note": "The bare film that its change counts from is only metastable, 0.30 J/m² over one that has left the phase, in r²SCAN+rVV10.", "r²SCAN+rVV10": 5.6, "one-shot HSE06": 6.31}, {"member": "n = 3", "note": "A film that we count as having left this phase is 0.05 J/m² lower in r²SCAN+rVV10. The bare film that its change counts from is only metastable, 0.30 J/m² over one that has left the phase, in r²SCAN+rVV10. Some of its molecules are on no cation, and its levels depend on how those are turned, so they aren't compared."}, {"member": "n = 4", "note": "A film that we count as having left this phase is 0.04 J/m² lower in r²SCAN+rVV10. The bare film that its change counts from is only metastable, 0.30 J/m² over one that has left the phase, in r²SCAN+rVV10. Some of its molecules are on no cation, and its levels depend on how those are turned, so they aren't compared."}, {"member": "n = 5", "note": "A film that we count as having left this phase is 0.02 J/m² lower in r²SCAN+rVV10. The bare film that its change counts from is only metastable, 0.30 J/m² over one that has left the phase, in r²SCAN+rVV10. Some of its molecules are on no cation, and its levels depend on how those are turned, so they aren't compared."}], "agreement": {"margin": 0.05, "one-shot HSE06 against r²SCAN+rVV10": {"on_each_member's_sign": {"agree": 2, "disagree": 0}, "on_each_pair's_order": {"agree": 1, "disagree": 0}, "mean_difference": 0.705, "mean_absolute_difference_as_percent_of_the_mean_size": 11.4, "mean_absolute_difference_in_changes_between_members_as_percent_of_their_mean_size": 0.8}}}, {"quantity": "the energy of the change from the bare film, against free H2O at 0 K, in eV for each (H2O taken up)", "methods_and_checks": ["Single points, in VASP unless another code is named, on r²SCAN+rVV10 structures that the learned potential PET-MAD searched, at 0 K with static nuclei. One-shot HSE06 is HSE06's energy and levels on r²SCAN+rVV10's orbitals, without self-consistency. r²SCAN+rVV10's adsorption energies of water, with no vibrations, against 10 heats measured on oxides' powders: 39% off on average (our mark is 25%), and 10 are too large in size; the changes between them are 59% off (mark 50%), and 26 of 33 go the right way. This missed our marks. r²SCAN+rVV10's adsorption energies of water and ammonia, with no vibrations, against 6 from thermal desorption off single faces of TiO2 and MgO: 24% off on average (our mark is 25%), and 5 are too large in size; the changes between them are 40% off (mark 50%), and 6 of 6 go the right way. This met our marks. r²SCAN+rVV10's surface energies with water, against 7 measured on powders: 62% off on average (our mark is 25%), and 0 are too large in size; the changes between them are 92% off (mark 50%), and 13 of 17 go the right way. This missed our marks. A search with twice the effort, from another seed, found a lower form, by over 0.02 J/m², in 3 of 34 films with an ending or moved ions that keep their phase. The largest gain was 0.09 J/m², or 8% of their mean surface energy. The records give the forms so found, but a film with no such start may have missed as much."], "members": [{"member": "n = 1", "note": "A film that we count as having left this phase is 0.05 J/m² lower in r²SCAN+rVV10. The bare film that its change counts from is only metastable, 0.30 J/m² over one that has left the phase, in r²SCAN+rVV10.", "r²SCAN+rVV10": -2.311, "r²SCAN": -2.171, "PBEsol": -2.087, "LDA": -2.574, "one-shot HSE06": -2.098}, {"member": "n = 2", "note": "The bare film that its change counts from is only metastable, 0.30 J/m² over one that has left the phase, in r²SCAN+rVV10.", "r²SCAN+rVV10": -1.889, "r²SCAN": -1.753, "PBEsol": -1.695, "LDA": -2.1, "one-shot HSE06": -1.636}, {"member": "n = 3", "note": "A film that we count as having left this phase is 0.05 J/m² lower in r²SCAN+rVV10. The bare film that its change counts from is only metastable, 0.30 J/m² over one that has left the phase, in r²SCAN+rVV10. Some of its molecules are on no cation, and its levels depend on how those are turned, so they aren't compared.", "r²SCAN+rVV10": -1.592, "r²SCAN": -1.458, "PBEsol": -1.431, "LDA": -1.812, "one-shot HSE06": -1.332}, {"member": "n = 4", "note": "A film that we count as having left this phase is 0.04 J/m² lower in r²SCAN+rVV10. The bare film that its change counts from is only metastable, 0.30 J/m² over one that has left the phase, in r²SCAN+rVV10. Some of its molecules are on no cation, and its levels depend on how those are turned, so they aren't compared.", "r²SCAN+rVV10": -1.393, "r²SCAN": -1.256, "PBEsol": -1.232, "LDA": -1.601, "one-shot HSE06": -1.116}, {"member": "n = 5", "note": "A film that we count as having left this phase is 0.02 J/m² lower in r²SCAN+rVV10. The bare film that its change counts from is only metastable, 0.30 J/m² over one that has left the phase, in r²SCAN+rVV10. Some of its molecules are on no cation, and its levels depend on how those are turned, so they aren't compared.", "r²SCAN+rVV10": -1.261, "r²SCAN": -1.124, "PBEsol": -1.141, "LDA": -1.539, "one-shot HSE06": -0.985}], "agreement": {"margin": 0.03, "all methods": {"on_each_member's_sign": {"agree": 5, "disagree": 0}, "on_each_pair's_order": {"agree": 10, "disagree": 0}}, "r²SCAN against r²SCAN+rVV10": {"on_each_member's_sign": {"agree": 5, "disagree": 0}, "on_each_pair's_order": {"agree": 10, "disagree": 0}, "mean_difference": 0.137, "mean_absolute_difference_as_percent_of_the_mean_size": 8.1, "mean_absolute_difference_in_changes_between_members_as_percent_of_their_mean_size": 0.5}, "PBEsol against r²SCAN+rVV10": {"on_each_member's_sign": {"agree": 5, "disagree": 0}, "on_each_pair's_order": {"agree": 10, "disagree": 0}, "mean_difference": 0.172, "mean_absolute_difference_as_percent_of_the_mean_size": 10.2, "mean_absolute_difference_in_changes_between_members_as_percent_of_their_mean_size": 9.3}, "LDA against r²SCAN+rVV10": {"on_each_member's_sign": {"agree": 5, "disagree": 0}, "on_each_pair's_order": {"agree": 10, "disagree": 0}, "mean_difference": -0.236, "mean_absolute_difference_as_percent_of_the_mean_size": 14.0, "mean_absolute_difference_in_changes_between_members_as_percent_of_their_mean_size": 7.4}, "one-shot HSE06 against r²SCAN+rVV10": {"on_each_member's_sign": {"agree": 5, "disagree": 0}, "on_each_pair's_order": {"agree": 10, "disagree": 0}, "mean_difference": 0.256, "mean_absolute_difference_as_percent_of_the_mean_size": 15.1, "mean_absolute_difference_in_changes_between_members_as_percent_of_their_mean_size": 5.8}}}, {"quantity": "the mean surface stress, in N/m", "methods_and_checks": ["Single points, in VASP unless another code is named, on r²SCAN+rVV10 structures that the learned potential PET-MAD searched, at 0 K with static nuclei. One-shot HSE06 is HSE06's energy and levels on r²SCAN+rVV10's orbitals, without self-consistency. It hasn't been checked against measurements. A search with twice the effort, from another seed, found a lower form, by over 0.02 J/m², in 3 of 34 films with an ending or moved ions that keep their phase. The largest gain was 0.09 J/m², or 8% of their mean surface energy. The records give the forms so found, but a film with no such start may have missed as much."], "members": [{"member": "n = 1", "note": "A film that we count as having left this phase is 0.05 J/m² lower in r²SCAN+rVV10. The bare film that its change counts from is only metastable, 0.30 J/m² over one that has left the phase, in r²SCAN+rVV10.", "r²SCAN+rVV10": 0.15}, {"member": "n = 2", "note": "The bare film that its change counts from is only metastable, 0.30 J/m² over one that has left the phase, in r²SCAN+rVV10.", "r²SCAN+rVV10": 0.64}, {"member": "n = 3", "note": "A film that we count as having left this phase is 0.05 J/m² lower in r²SCAN+rVV10. The bare film that its change counts from is only metastable, 0.30 J/m² over one that has left the phase, in r²SCAN+rVV10. Some of its molecules are on no cation, and its levels depend on how those are turned, so they aren't compared.", "r²SCAN+rVV10": 0.82}, {"member": "n = 4", "note": "A film that we count as having left this phase is 0.04 J/m² lower in r²SCAN+rVV10. The bare film that its change counts from is only metastable, 0.30 J/m² over one that has left the phase, in r²SCAN+rVV10. Some of its molecules are on no cation, and its levels depend on how those are turned, so they aren't compared.", "r²SCAN+rVV10": 0.93}, {"member": "n = 5", "note": "A film that we count as having left this phase is 0.02 J/m² lower in r²SCAN+rVV10. The bare film that its change counts from is only metastable, 0.30 J/m² over one that has left the phase, in r²SCAN+rVV10. Some of its molecules are on no cation, and its levels depend on how those are turned, so they aren't compared.", "r²SCAN+rVV10": -1.58}]}]}